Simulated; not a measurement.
{"formula": "Y2V2O7", "space_group": "Fd-3m", "property": "vacancy", "of": {"defect": "Y vacancy", "charge": 0}, "method": {"name": "r²SCAN+U (U = 1 eV on V) supercell, relaxed in a fixed cell", "program": "dft"}, "notes": ["It is in a ferromagnetic supercell of 88 atoms that repeats every 10.0 Å.", "In the compound the chemical potential of Y is at most its element's, and wherever it is lower, the vacancy costs less by as much.", "Only the neutral defect was calculated, though in a crystal with a gap a charged one may cost less.", "The remaining notes are on the crystal's structure and ground state.", "r²SCAN+U can choose the wrong magnetic order, or give one to a crystal that really has none.", "A U can give moments to a compound with one d electron that really has none, as it does the metal SrVO₃, and VO₂, whose ions really pair."], "caution": "The crystal's structure or ground state is in some doubt; see the notes after the results.", "values": {"formation_energy_with_its_atom_put_in_its_element_eV": 8.26, "element_as": "hcp Y (space group P6_3/mmc, ferromagnetic in r²SCAN, unlike the real metal; the moments lower that metal by about 40 meV per Y atom)", "change_of_net_moment_muB": -3.0}, "structure": {"origin_choice": 2, "cell": {"a": 10.002}, "sites": [["Y", "16c", 0, 0, 0], ["V", "16d", 0.5, 0.5, 0.5], ["O", "8a", 0.125, 0.125, 0.125], ["O", "48f", 0.4201, 0.125, 0.125]], "relaxed_in": "r²SCAN+U (U = 1 eV on V)", "starting_structure": "a calculated one from the Materials Project"}, "ground_state": {"method": "r²SCAN+U", "program": "dft", "energy_above_hull_meV_per_atom": 40, "magnetic_order": "ferromagnetic"}, "notes_on_the_results": {"notes": ["Relaxing moves the nearest atoms: 8 O by between 0.04 Å inwards and 0.27 Å outwards.", "The crystal's gap in r²SCAN+U is 0.48 eV, and the vacancy leaves no level deep in it, and no free electrons or holes.", "If Y's charge in the crystal is +3, as was assumed, its vacancy leaves three holes. A U can hold them on single atoms, so relaxations were started with them on chosen atoms, and with none chosen. In the lowest, they go mainly to 3 V at 3.5 Å from the empty site. The moment within those atoms' spheres is 0.1 μB, against 0.8 in the crystal. Of the three starts, two ended in that state. The start on 2 V at 3.5 Å and 1 V at 5.0 Å ended with them on 2 V at 3.5 Å and 1 V at 5.0 Å, 0.21 eV higher. No start put a lone hole on a single anion. Other placements may be lower.", "The vacancy is set against the supercell relaxed without it, which lies 0.07 eV under the undistorted crystal. A learned potential (PET-OMat) gave DFT its first guess. It also pushed the atoms around this vacancy to look for other minima, and the lowest that it reached in that way led DFT to the form that counts. Such a search can miss a still lower one. Two further starting structures for DFT had a new bond between two of the vacancy's anions. Those gave no clearly lower form. Also relaxed: the same site from its first guess, 0.06 eV higher (its largest move is O's 0.34 Å); the same site from a starting structure with bonded anions, 3.24 eV higher (its largest move is O's 1.30 Å and its shortest new contact is O–O at 1.44 Å).", "The remaining notes are on the crystal's structure and ground state.", "Learned potentials relaxed some other structures of this formula and put them higher, and DFT didn't calculate them, so one may still be lower."]}, "run_times": {"this_property": ["The learned potential PET-OMat, relaxations of a supercell with a vacancy (87 atoms, 1 defect position): 38 s on 16 vCPUs (Intel Xeon).", "r²SCAN+U relaxation in a fixed cell, 13 runs (3×3×3 k-mesh, spin-polarised): from 2.4 min (87 atoms, 8 steps) to 45 min (87 atoms, 41 steps) on 16 vCPUs (AMD EPYC), summing to 5.0 h.", "r²SCAN+U single point, 2 runs (22 atoms, spin-polarised): 20 s (108 k-points) and 27 s (6×6×6 k-mesh) on 4 vCPUs (AMD EPYC).", "r²SCAN+U single point, 5 runs (54 k-points, spin-polarised): from 5.8 min (87 atoms) to 7.9 min (88 atoms) on 16 vCPUs (AMD EPYC), summing to 32 min.", "Together these used 89 vCPU-hours.", "Its runs, timed or not, include those on the perfect crystal, but not any shared ones behind its element's energy."]}}